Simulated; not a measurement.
{"formula": "Mn3O4", "space_group": "I4_1/amd", "property": "how the gap and the moments change with volume and pressure", "method": {"name": "a calculation under pressure, starting from the crystal as relaxed in optB86b-vdW", "program": "VASP 6.6.1", "run_in": "optB86b-vdW", "as_run": ["VASP calculated the response to pressure, in optB86b-vdW."], "in_general": "The crystal is held at 2% less and more volume, or 1% if its gap is narrow, with its shape and atoms relaxed, in the ground state's own method and magnetic order. The gap is that method's own, and not a hybrid's. No slope counts where the two sides differ widely, as when another band edge or spin state takes over. Our DFT code or VASP gives each cell's forces, stress, moments and levels. Our DFT code relaxes the atoms, and our own scripts do so for VASP, whose stress they correct for its cutoff. They also choose the cells and take differences."}, "structure": {"origin_choice": 2, "cell": {"a": 5.73, "c": 9.374}, "sites": [["Mn", "4a", 0, 0.75, 0.125], ["Mn", "8d", 0, 0, 0.5], ["O", "16h", 0, 0.0247, 0.2563]], "relaxed_in": "optB86b-vdW", "starting_structure": "a measured one from the Crystallography Open Database"}, "values": {"gap's_slope_with_the_logarithm_of_the_volume_in_eV": 3.04, "gap's_slope_with_pressure_in_meV_per_GPa": -23.9, "least_direct_gap's_slope_with_the_logarithm_of_the_volume_in_eV": 3.1, "growth_of_the_moments_for_1%_more_volume_in_%": 0.33, "bulk_modulus_under_hydrostatic_pressure_in_GPa": 127}, "notes_on_the_results": {"notes": ["VASP calculated the response to pressure, in optB86b-vdW.", "Under pressure: with 2% less and more volume (steps of 0.02 in ln V), and the shape and atoms relaxed, in the same magnetic order, the pressure changes by +2.69 and −2.41 GPa, which is a bulk modulus of 127 GPa. Each 1% of volume changes a by 0.21% and c by 0.59%.", "The optB86b-vdW gap changes by −61 meV when squeezed and by +61 meV when stretched, so dE/d ln V is 3.04 eV and dE/dP is −23.9 meV per GPa.", "The least direct gap changes by −62 meV when squeezed and by +62 meV when stretched, so its dE/d ln V is 3.10 eV and its dE/dP is −24.3 meV per GPa.", "The integral of the spin density's size, which is 1.71 μB per atom, changes by −0.71% when squeezed and by +0.63% when stretched, so d ln m/d ln V is 0.33."]}, "run_times": {"this_calculation": ["The learned potential PET-OMat, finite-difference Hessian to precondition DFT's relaxation, 6 runs (14 atoms): 8 to 16 s each on 4 vCPUs (Intel Xeon), summing to 69 s.", "VASP, optB86b-vdW relaxation in a fixed cell, 6 runs (14 atoms, 245 k-points, spin-polarised): from 6.9 min (3 steps) to 18 min (4 steps) on 16 vCPUs, summing to 64 min.", "VASP, optB86b-vdW single point with band energies, 3 runs (14 atoms, 245 k-points, bands at 78 k-points, spin-polarised): 9.3 to 15 min each on 16 vCPUs, summing to 35 min.", "Together these used 27 vCPU-hours."]}}